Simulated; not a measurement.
{"formula": "Ag2Cu(SeO3)2", "space_group": "C2/m", "property": "magnetic ordering temperature, exchange couplings and magnons", "method": {"name": "r²SCAN+U+rVV10 (U = 3 eV on Cu) fit to collinear orders' energies, with a classical Monte Carlo", "program": "The DFT code and UppASD 6.0.2", "known_error": "Our tests had too few crystals with such spins to give its error."}, "notes": ["These values belong to the calculated collinear order, which may well not be the real one, and another order would have others.", "The couplings are from the energies of collinear orders, with the relaxed crystal held. 10 runs were made, in cells of up to 22 atoms. The k-meshes have 24 to 40 points.", "Without a U, this fit gave KCuF₃ five times its measured temperature, so with spins on Cu its temperatures may be far too high.", "The model leaves out anisotropy, which can hold a collinear order against a small gain.", "The Curie–Weiss temperature is much rougher than an ordering temperature, and can have the wrong sign where couplings compete.", "A coupling's neighbours are the number of such pairs that an atom of its first site has, on average.", "With the same couplings, quantum spins S would have mean-field and Curie–Weiss temperatures (S + 1)/S times as large as these classical ones.", "With a U the couplings and magnons may still be too strong. Classical spins order too low, which can hide that in the temperature.", "The remaining notes are on the crystal's structure and ground state.", "In our tests on ten oxides and oxychlorides of divalent Cu, the gap in r²SCAN with a U missed measured ones by 0.4 eV on average, and was from 1.0 too narrow to 0.4 too wide.", "r²SCAN+U+rVV10 can choose the wrong magnetic order, or give one to a crystal that really has none.", "Where Cu is beyond divalent, the gap and the moments can be false: r²SCAN with a U gave both to LaCuO₃, whose films are paramagnetic metals (Wang et al., arXiv:2504.07369, 2025)."], "caution": "Some of these results are doubtful; see the notes after them.", "values": {"curie_temperature_K": null, "mean_field_temperature_K": null, "curie_weiss_temperature_K": 14, "model_keeps_the_order": false, "magnon_bandwidth_meV": null, "mean_spins_with_what_they_induce_μB": {"Cu": 1.0}, "chief_couplings": [{"pair": "Cu–Cu", "distance_Å": 5.23, "neighbours": 2, "J_meV": 1.86}, {"pair": "Cu–Cu", "distance_Å": 6.1, "neighbours": 4, "J_meV": 0.02}, {"pair": "Cu–Cu", "distance_Å": 6.19, "neighbours": 4, "J_meV": -0.05}, {"pair": "Cu–Cu", "distance_Å": 7.73, "neighbours": 2, "J_meV": -0.02}, {"pair": "Cu–Cu", "distance_Å": 8.01, "neighbours": 2, "J_meV": -0.01}]}, "structure": {"cell": {"a": 11.225, "b": 5.227, "c": 7.73, "beta": 134.52}, "sites": [["Ag", "4i", 0.3914, 0, 0.2328], ["Cu", "2a", 0, 0, 0], ["Se", "4i", 0.2494, 0, 0.6801], ["O", "4i", 0.3512, 0, 0.5966], ["O", "8j", 0.1693, 0.2511, 0.1145]], "relaxed_in": "r²SCAN+U+rVV10 (U = 3 eV on Cu)", "starting_structure": "a calculated one from the Alexandria database"}, "ground_state": {"method": "r²SCAN+U+rVV10", "program": "dft", "energy_above_hull_meV_per_atom": 63, "magnetic_order": "ferromagnetic", "kind_of_order_is_decided_in_this_method": false}, "notes_on_the_results": {"notes": ["They are fitted to E = −Σ J e·e over pairs of unit vectors, so a positive J favours parallel spins. There are 5 couplings, out to 8.0 Å, which take in those of longer bonds. They have as many terms as there are energies, so nothing tests the fit. One of the orders lies 0.25 meV per spin below the calculated order.", "All of one atom's couplings add up to: Cu +3.53 meV.", "Cooled in UppASD, the model ends in another collinear order, 0.25 meV per spin below this order. That gain is 12.4% of the cooled state's energy. In that state the Cu–Cu pairs at 6.19 Å that are parallel in this order have a mean cosine of −1.00, and the Cu–Cu pairs at 7.73 Å that are parallel in this order have a mean cosine of −1.00.", "In a classical Monte Carlo (UppASD) the cooled state orders at 5.6 K, against 16 K in mean field. Since that state isn't the collinear order that was calculated, neither of its temperatures is given as a value.", "The remaining notes are on the crystal's structure and ground state.", "The crystal's strongest bonds, judged by their lengths, formed layers before its relaxation, and now form a three-dimensional network.", "The magnetic order is undecided, since the lowest states are too close to rank with confidence.", "The gap depends on the order: in r²SCAN+U+rVV10 and on the same k-points, another state, with opposed spins and no net moment, has a gap that is 0.09 eV wider."]}, "run_times": {"this_property": ["r²SCAN+U+rVV10 single point, 10 runs (22 atoms, spin-polarised): from 10 s (24 k-points) to 60 s (36 k-points) on 16 vCPUs (AMD EPYC), summing to 3.0 min.", "UppASD, classical Heisenberg Monte Carlo temperature scan with the model's ground state (1 spin and 7 couplings per cell, supercells of some thousands of spins): 44 s on 16 vCPUs (AMD EPYC).", "Together these used 61 vCPU-minutes."]}}